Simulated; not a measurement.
{"property": "adsorption energy", "adsorbate": "Ni(CO)4", "adsorbate_name": "tetracarbonylnickel", "adsorbate_formula": "C4NiO4", "surface": "bare Cu(111)", "series": ["Adsorption of the metal carbonyls on bare Cu(111), changing the metal", "Adsorption of compounds of Ni on bare Cu(111), changing the ligands", "Adsorption of Ni(CO)4 on the metals, nitrides and oxides that meet in selective deposition, changing the surface"], "definition": "The energy of the slab with one adsorbate, less those of the relaxed clean slab and the free adsorbate, so that a negative one means binding. It has no zero-point, thermal or spin–orbit term.", "method": "Plane-wave PAW DFT, with a dipole correction and Gaussian smearing of 0.2 eV, extrapolated to none. r²SCAN+rVV10 relaxed the slabs at a cutoff of 570 eV with a shifted 2×2 mesh, and their energies are single points with a shifted 4×4 mesh. rev-vdW-DF2 and vdW-DF2 each relaxed the lowest structure and its references again, with no search of its own (so a looser form may be lower in it) and with the slab scaled to its own lattice, at 510 eV (570 for vdW-DF2). The free adsorbate is in a box, at Γ with 0.01 eV of smearing, relaxed from a conformer that the learned potential OrbMol chose. The DFT code's cutoffs are the middle of a smooth edge, and its single points have its search for lower electronic states. The slab's runs have no spin, and that with the adsorbate was tested for a magnetic state.", "slab": "The slab was cut from the bulk crystal, with 4 atomic layers. The lowest 2 are held at the bulk's places. Its cell has 64 Cu, and one adsorbate on one side, which is 1.14 per nm².", "search": "The learned potential PET-MAD with D3 and another learned potential proposed poses from 240 starts and 62 further moves. DFT took a few steps in 10 trials, and went on to relax 4. The search was for the whole molecule, and didn't look for its reactions, whose products may lie much lower. Starts were put in contact, so a barrier may lie between the gas and a structure here.", "known_errors": "Against 16 measured energies of NH₃ and small organic molecules on Cu, Ag, Au and Pt, r²SCAN+rVV10 failed our check. It missed them by 0.22 eV on average (31% of their mean), always binding too strongly, and changes between like cases by 0.22 eV (42%). The other methods' errors in the energies were 11% in rev-vdW-DF2, 34% in vdW-DF2 and 55% in RPBE (4 cases). None of those adsorbates had Ni. Against the RPA on its own structures, on Cu, Ru, Mo and TiN, r²SCAN+rVV10 bound molecules more strongly by 0.42 eV on average (44%, in 38 cases), and atoms and radicals by 0.45 eV (12%, in 17). rev-vdW-DF2 did so by 21% and 13%. In 70 random cases, two searches that were at least as thorough as this one differed by over 0.05 eV in five (by up to 1.2 eV, or about 50%), and in a sixth only one of them found a minimum with the molecule whole. So a lower structure is missed in a few per cent or more. In 25 cases, 1.3 to 2 times the area moved the energy by 0.02 eV on average (1%), and 0.19 at most. On ten metallic faces two more held layers moved CO's and O's energies by 0.06 eV on average (2%), and by 0.13 at most.", "adsorption_energy_eV": {"r²SCAN+rVV10": -1.19, "rev-vdW-DF2": -0.75, "vdW-DF2": -0.34}, "agreement": "The 3 functionals agree on the sign. They span 0.85 eV, or 71% of r²SCAN+rVV10's value.", "log10_of_the_desorption_rate_per_s": {"about": "Only an estimate, which takes the binding energy for the barrier. Its prefactor of 1e16 per second is assumed, and could be off by two or three powers of ten. Each 0.1 eV of error in the energy is about another, and r²SCAN+rVV10 mostly binds too strongly, so the true rate is probably higher, and may lie outside the range. A reaction may come first.", "150 °C": {"r²SCAN+rVV10": 2, "range_over_the_functionals": [2, 12]}, "300 °C": {"r²SCAN+rVV10": 6, "range_over_the_functionals": [6, 13]}}, "in_r²SCAN+rVV10": {"geometry": {"about": "A bond here is a distance within 0.4 Å of the sum of two covalent radii, or 0.3 Å with H.", "binding": "3 of its C are each bonded to 1 Cu of the surface; its Ni is bonded to 3 Cu of the surface.", "bonds_to_the_surface": {"adsorbate C (which had bonds to 1 Ni and 1 O) to surface Cu": {"ang": [1.95, 1.95, 1.96], "bond_index_ICOBI": [0.33, 0.33, 0.32]}, "adsorbate Ni (which had bonds to 4 C) to surface Cu": {"ang": [2.52, 2.54, 2.54], "bond_index_ICOBI": [0.1, 0.1, 0.1]}}, "height_of_its_lowest_C_over_the_outermost_Cu_ang": 2.0, "its_most_changed_bonds_free_and_adsorbed_ang": {"Ni–C": [[1.795, 1.952], [1.795, 1.946], [1.795, 1.935], [1.795, 1.77]], "C–O": [[1.138, 1.161], [1.138, 1.161], [1.138, 1.161], [1.138, 1.135]]}, "largest_move_in_the_slab_but_for_H_ang": {"Cu": 0.13}, "shortest_distance_to_its_periodic_images_ang": 5.1}, "parts_of_the_energy_eV": {"straining_the_slab": 0.13, "straining_the_adsorbate": 1.62, "between_its_periodic_images_without_the_slab": 0.0, "joining_the_two_in_those_shapes": -2.94}, "rVV10's_term_within_the_whole_eV": -0.63, "bader_charges_e": {"net_on_the_adsorbate's_atoms": -0.49, "at_its_closest_bonds_before_and_after": {"adsorbate C (which had bonds to 1 Ni and 1 O)": [1.03, 0.85], "adsorbate Ni (which had bonds to 4 C)": [0.61, 0.51], "surface Cu": [-0.03, 0.08]}}, "dipole_of_the_free_adsorbate_debye": 0.0, "work_function_clean_and_covered_eV": [4.93, 4.86], "d_band_centre_of_the_clean_site_from_the_fermi_level_eV": {"Cu": -2.61}, "other_relaxed_structures": [{"binding": "No atom of it is within bonding distance of the surface, and it has no ordinary hydrogen bond.", "energy_from_the_same_zero_eV": -0.48}], "structure": {"about": "In Å, from the slab's nearest atom, with z along the outward normal.", "cell_ang": [[10.07, 0.0, 0.0], [-5.035, 8.721, 0.0], [0.0, 0.0, 27.0]], "adsorbate": ["Ni 0.02 -1.52 2.03", "C -0.02 0.43 1.90", "O -0.06 1.31 2.65", "C 0.03 -1.51 3.80", "O 0.03 -1.50 4.94", "C -1.70 -2.43 1.91", "O -2.49 -2.82 2.66", "C 1.69 -2.48 1.91", "O 2.48 -2.93 2.63"], "nearest_atoms_of_the_slab": ["Cu 0.00 0.00 0.00", "Cu -1.31 -2.27 0.00", "Cu 1.31 -2.27 0.00", "Cu -1.27 2.14 -0.13", "Cu -3.80 -2.24 -0.13", "Cu 3.81 -2.24 -0.14", "Cu 2.53 -4.45 -0.14", "Cu 1.28 2.14 -0.13", "Cu -2.53 -4.45 -0.13", "Cu -2.55 -0.04 -0.13", "Cu 2.55 -0.04 -0.13", "Cu 0.00 -4.45 -0.13"]}}, "as_the_other_functionals_relaxed_it": {"rev-vdW-DF2": {"lattice_longer_by_percent": 1.3, "bond_from_its_C_to_Cu_ang": 1.97}, "vdW-DF2": {"lattice_longer_by_percent": 5.4, "binding": "No atom of it is within bonding distance of the surface, and it has no ordinary hydrogen bond.", "distance_from_its_O_to_Cu_ang": 3.43}}, "orbital_levels_from_the_vacuum_eV": {"about": "An empty level within 1.2 eV of the vacuum is left out.", "r²SCAN+rVV10": {"free_adsorbate": {"highest_filled": -6.83, "lowest_empty": -1.99}}}, "runs_below": "They are those on the slab with its adsorbate, and any that ran out of memory. The references' had like inputs, and are left out with their warnings. The first steps were stopped after six on purpose, which the DFT code can call a failure.", "run_times": ["relaxations with a learned potential, and not DFT (73 atoms): 29 s on one shared H100.", "search for poses with the learned potential PET-MAD-S 1.6.0 and D3 (73 atoms): 906 s on 16 vCPUs (Intel Xeon).", "r²SCAN+rVV10 first steps from several poses in the DFT code, 3 runs (73 atoms): 314 to 1,167 s each on 8 vCPUs (AMD EPYC).", "r²SCAN+rVV10 relaxation, 4 runs (73 atoms): 64 to 753 s each on 8 vCPUs (AMD EPYC).", "r²SCAN+rVV10 single point (73 atoms): 841 s on 32 vCPUs (AMD EPYC).", "r²SCAN+rVV10 single point, 2 runs (73 atoms): 337 to 386 s each on 16 vCPUs (AMD EPYC).", "rev-vdW-DF2 relaxation (73 atoms): 482 s on 8 vCPUs (AMD EPYC).", "rev-vdW-DF2 single point (73 atoms): 95 s on 16 vCPUs (AMD EPYC).", "vdW-DF2 relaxation (73 atoms): 1,120 s on 8 vCPUs (AMD EPYC).", "vdW-DF2 single point (73 atoms): 250 s on 16 vCPUs (AMD EPYC)."]}